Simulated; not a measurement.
{"formula": "TbZrSb", "space_group": "I4/mmm", "property": "surface energy and work function", "of": {"face": "(1 0 1)", "termination": "half a plane of Zr, with Tb at 0.73 Å beneath it as cut"}, "method": {"name": "r²SCAN+rVV10 on a slab", "program": "our DFT code", "known_error": "In our r²SCAN tests, work functions were 0.2 eV too low on average and up to 0.7 (37 faces of 16 crystals), and five elements' mean surface energies within 21% of measurement; compounds' are untested."}, "notes": ["The surface stress is rough: in our test on one face of a metal, it went from 0.8 to 1.9 N/m with the mesh and the thickness.", "The cut leaves half of one plane on each side, and a face that ends in a whole plane can have very different values.", "The slab is bare and stoichiometric. A learned potential (PET-OMat) chose its cut and starting positions, from which r²SCAN+rVV10 relaxed it. A reconstruction may have been missed, and no other thickness was tried.", "The values leave out spin–orbit coupling.", "The remaining notes are on the crystal's structure and ground state.", "Tb is calculated as trivalent, with its 4f electrons held in the core, so their moment and levels are left out. Its PAW file is pslibrary's, regenerated with an added f projector that was set by agreement with VASP.", "The ground state's values with spin–orbit coupling are our DFT code's without it, plus the changes that VASP finds in r²SCAN, since our DFT code can't add it with our PAW files that hold 4f electrons in the core."], "structure": {"cell": {"a": 4.258, "c": 16.629}, "sites": [["Tb", "4e", 0, 0, 0.177], ["Zr", "4c", 0, 0.5, 0], ["Sb", "4e", 0, 0, 0.3675]], "relaxed_in": "r²SCAN+rVV10", "starting_structure": "a calculated one from the Materials Project", "slab": {"atoms": 36, "thickness_A": 12.4, "surface_cell": {"a": 4.26, "b": 17.17, "gamma": 90.0}}}, "values": {"surface_energy_J_per_m2": 1.72, "work_function_eV": 3.05, "tensile_surface_stress_averaged_over_directions_N_per_m": 1.1, "outer_atoms_move_out_from_slab_middle_A": {"Zr": -0.22}}, "ground_state": {"method": "r²SCAN+rVV10", "program": "our DFT code", "energy_above_hull_meV_per_atom": 0, "magnetic_order_without_4f_moments": "none"}, "notes_on_the_results": {"notes": ["The cut breaks 10.9 Tb–Sb (3.10 Å), 10.9 Tb–Zr (3.63 Å), 5.5 Tb–Tb (3.87 Å), 5.5 Zr–Sb (3.06 Å) and 5.5 Zr–Zr (3.01 Å) bonds per nm², for the two new faces together.", "Another cut of this face gives 1.66 J/m², as the mean of its two sides.", "Another cut of this face gives 1.69 J/m², as the mean of its two sides."]}, "run_times": {"this_property": ["The learned potential PET-OMat, first guess at the structure, which DFT may not use (6 atoms): 14 s on 4 vCPUs (Intel Xeon).", "The learned potential PET-OMat, screening and relaxations of candidate slabs, 3 runs (at most 96 atoms): from 30 s (1 face) to 1.9 min (12 faces) on 16 vCPUs (AMD EPYC), summing to 2.9 min.", "Our DFT code, r²SCAN+rVV10 relaxation in a fixed cell, 6 runs (cell with vacuum): from 18 s (12 atoms, 81 k-points, 5 steps) to 2.3 min (24 atoms, 36 k-points, 6 steps) on 16 vCPUs, summing to 8.8 min.", "Our DFT code, r²SCAN+rVV10 single point, 9 runs: from 15 s (12 atoms, 169 k-points, cell with vacuum) to 3.3 min (24 atoms, 78 k-points, cell with vacuum) on 16 vCPUs (AMD EPYC), summing to 13 min.", "Our DFT code, r²SCAN+rVV10 single point, 2 runs (6 atoms): 34 s (1,352 k-points) and 2.1 min (1,456 k-points) on 4 vCPUs.", "Together these used 6.6 vCPU-hours.", "These runs were for 6 cuts of its faces together."]}}